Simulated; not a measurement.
{"material": "Cu3SbS4", "space_group": "Pmn2_1 (31)", "method": "Plane-wave PAW DFT in our DFT code, on a perfect, fully ordered crystal, which may really be disordered, or stable only at another pressure or temperature. The main method, r²SCAN, relaxed it at 0 K within its space group, and searched its primitive cell for a lower electronic or magnetic state. Its Fermi surface is in r²SCAN, PBEsol, LAK (the meta-GGA of Lebeda, Aschebrock and Kümmel), HSE06 and r²SCAN with spin–orbit coupling, all from that structure and any moments, with no further search. Spin–orbit coupling is left out unless it's named. The interpolated bands were cut into sheets at a row of energies, for a thermal mean at 295 K, and Chambers's formula was summed over the electrons' semiclassical orbits on them, without magnetic breakdown. Except in any section on phonons, the scattering isn't calculated. Every state is assumed to have either the same mean free path λ or the same relaxation time, whose size then cancels from the weak-field Hall coefficient. The Hall tensors for assumed scattering in r²SCAN, PBEsol and LAK, at 295 and 0 K, and any bands' parts of them, come instead from further runs, in which our own code summed the weak-field limit of Chambers's formula over the sheets' triangles, with no orbits. Those sheets were cut at the usual accuracy.", "definitions": "The Hall tensor R is that of E = (R B) × J, and is negative for electrons. Its mean is a third of its trace. The Hall density is 1/|eR|, from that mean, and counts the carriers only for a single round pocket. ρλ is the resistivity times an equal path, and its mean is that of the mean conductivity. The Hall mobility is the size of the mean R over the mean resistivity, so in an anisotropic metal it mixes directions. It's left out where the anisotropy is extreme, or puts it above the mobility for every choice of axes. The ballistic conductance is per area of the named plane. x lies along a, y in the plane of a and b, and z at right angles to both.", "tests": "Our tests, as shares of a Hall tensor's largest component (or of 0.5e-10 m³/C, if that is more), for assumed scattering: in the main method, finer meshes and sheets moved about 4,000 metals' tensors at 0 K by a median 0.3%, about one in 100 by over 10%, and the worst by 56%. Our own sum over the triangles stands in for the orbits where the usual sheets failed, where ρλ differs over tenfold between directions, or where the tensors at 0 and 295 K lie very far apart. In PBEsol, VASP with BoltzTraP2 repeated 131 cells of up to 8 atoms within a median 2.5% for equal paths and 5% for equal times, though a tenth were over about 20% off, and the worst 73%. The finer settings moved the mean transverse magnetoresistance at 100 T nm by a median 0.3% of itself and up to 20%, where it's over 0.001%. HSE06's k-mesh is twice as coarse as the others', and neither it nor the phonons' meshes were tested.", "lab_check": "Our Hall coefficients missed their lab check, which was fixed beforehand for equal paths. In 15 nonmagnetic compounds at room temperature, two of them silicides and none an aluminide, the main method's differed from the measured ones by a median 59%, with one sign wrong, and 5 of 14 elements' signs were wrong too. For equal times the compounds' differed by 57%, with no sign wrong. With the phonons' own scattering they differed by 39%, with no sign wrong, in the 14 that gave a value. Most of the measurements are of films or were read off figures, and three doubtful ones were left out. Other studies of three of our worst misses, which we looked for only afterwards, differ from those used by up to tenfold and lie nearer to ours, so these figures may overstate our errors up to twofold.", "doubts": ["Some of these results are doubtful; see the notes after them."], "with_the_phonons'_scattering": "Its phonons weren't calculated, so its stability is unchecked too.", "Hall_coefficient_at_295_K_for_assumed_scattering_1e-10_m3_C": {"r²SCAN": {"equal_mean_free_paths": {"field along a": -789.0, "field along b": -752.0, "field along c": -1500.0, "mean": -1010.0}, "equal_relaxation_times": {"field along a": -3810.0, "field along b": -3340.0, "field along c": -3880.0, "mean": -3670.0}}, "PBEsol": {"equal_mean_free_paths": {"field along a": 45.5, "field along b": -31.4, "field along c": -127.0, "mean": -37.6}, "equal_relaxation_times": {"field along a": -6.74, "field along b": -100.0, "field along c": -200.0, "mean": -102.0}}, "LAK": {"equal_mean_free_paths": {"field along a": -7390.0, "field along b": -6270.0, "field along c": -8000.0, "mean": -7220.0}, "equal_relaxation_times": {"field along a": -16200.0, "field along b": -15800.0, "field along c": -17100.0, "mean": -16400.0}}}, "no_result": {"HSE06": "It has a gap, or at least no Fermi surface that could be resolved at 0 K.", "r²SCAN with spin–orbit coupling": "It has a gap, or at least no Fermi surface that could be resolved at 0 K."}, "its_mean_for_equal_paths": {"sign": "All 3 methods with a value have it negative, though they share that assumption.", "range_across_methods_1e-10_m3_C": 7180.0, "as_percent_of_their_mean_size": 260.0}, "from_that_mean": {"r²SCAN": {"sign": "as of electrons", "Hall_density_1e22_per_cm3": 0.00616, "Hall_density_per_atom": 0.00119, "Hall_mobility_for_each_nm_of_path_cm2_V_s": 6.9}, "PBEsol": {"sign": "as of electrons", "Hall_density_1e22_per_cm3": 0.166, "Hall_density_per_atom": 0.0321, "Hall_mobility_for_each_nm_of_path_cm2_V_s": 1.53}, "LAK": {"sign": "as of electrons", "Hall_density_1e22_per_cm3": 0.000864, "Hall_density_per_atom": 0.000167, "Hall_mobility_for_each_nm_of_path_cm2_V_s": 16.7}}, "by_band_in_r²SCAN_for_equal_paths": {"about": "The bands near the Fermi level, upwards in energy, but for those with next to no part. Two that a screw axis sticks together on a face of the zone count as one.", "bands": [{"percent_of_the_conductivity": 0.0, "part_of_the_mean_Hall_coefficient_1e-10_m3_C": 0.019}, {"percent_of_the_conductivity": 39.7, "part_of_the_mean_Hall_coefficient_1e-10_m3_C": 984.0}, {"percent_of_the_conductivity": 60.3, "part_of_the_mean_Hall_coefficient_1e-10_m3_C": -2000.0}]}, "magnetoresistance": {"about": "The rise of the resistivity in a field, in % and to no finer than 0.001, for equal paths. It depends only on the field times the path. A mean is over fields and currents along x, y and z. These values have no lab check.", "transverse_mean": {"r²SCAN": {"100 T nm": 5.5, "1000 T nm": 220.0}, "PBEsol": {"100 T nm": 2.9, "1000 T nm": 120.0}, "LAK": {"100 T nm": 6.6, "1000 T nm": 330.0}}, "longitudinal_mean": {"r²SCAN": {"100 T nm": 0.42, "1000 T nm": 1.8}, "PBEsol": {"100 T nm": 0.39, "1000 T nm": 2.2}, "LAK": {"100 T nm": 0.25, "1000 T nm": 0.87}}, "in_r²SCAN_at_100_T_nm": {"field along x": {"current along x": 0.17, "current along y": 4.8, "current along z": 3.7}, "field along y": {"current along x": 5.3, "current along y": 0.6, "current along z": 5.0}, "field along z": {"current along x": 6.3, "current along y": 7.9, "current along z": 0.51}}}, "Fermi_surface": {"r²SCAN": {"rho_lambda_1e-16_ohm_m2": {"along a": 1080.0, "along b": 1610.0, "along c": 1990.0, "mean": 1470.0}, "mean_speed_1e5_m_s": 1.8, "ballistic_conductance_1e15_S_m2": {"(001)": 0.00432, "(100)": 0.00624, "(010)": 0.00478, "(110)": 0.00546, "(101)": 0.00507, "(011)": 0.0045, "(111)": 0.00497}}, "PBEsol": {"rho_lambda_1e-16_ohm_m2": {"along a": 176.0, "along b": 288.0, "along c": 330.0, "mean": 246.0}, "mean_speed_1e5_m_s": 1.61, "ballistic_conductance_1e15_S_m2": {"(001)": 0.0261, "(100)": 0.0382, "(010)": 0.0276, "(110)": 0.0322, "(101)": 0.0308, "(011)": 0.0263, "(111)": 0.0295}}, "LAK": {"rho_lambda_1e-16_ohm_m2": {"along a": 3680.0, "along b": 4440.0, "along c": 5070.0, "mean": 4320.0}, "mean_speed_1e5_m_s": 3.04, "ballistic_conductance_1e15_S_m2": {"(001)": 0.0016, "(100)": 0.00193, "(010)": 0.00169, "(110)": 0.00181, "(101)": 0.00171, "(011)": 0.00163, "(111)": 0.0017}}}, "at_0_K": {"Hall_coefficient_1e-10_m3_C": {"r²SCAN": {"equal_mean_free_paths": {"field along a": -5160.0, "field along b": -609000.0, "field along c": 460000.0, "mean": -51400.0}, "equal_relaxation_times": {"field along a": -1010000.0, "field along b": -2470000.0, "field along c": -669000.0, "mean": -1380000.0}}, "PBEsol": {"equal_mean_free_paths": {"field along a": 42.6, "field along b": -6.75, "field along c": -222.0, "mean": -62.0}, "equal_relaxation_times": {"field along a": -126.0, "field along b": -259.0, "field along c": -482.0, "mean": -289.0}}, "LAK": {"equal_mean_free_paths": {"field along a": -3440.0, "field along b": -7260000.0, "field along c": 5620000.0, "mean": -548000.0}, "equal_relaxation_times": {"field along a": -11500000.0, "field along b": -38700000.0, "field along c": -7250000.0, "mean": -19200000.0}}, "HSE06": "It has a gap, or at least no Fermi surface that could be resolved at 0 K.", "r²SCAN with spin–orbit coupling": "It has a gap, or at least no Fermi surface that could be resolved at 0 K."}, "largest_change_of_a_component_with_finer_meshes_and_sheets_in_r²SCAN": {"equal_mean_free_paths": {"1e-10_m3_C": 1100.0, "percent_of_the_largest_component": 0.2}, "equal_relaxation_times": {"1e-10_m3_C": 1700.0, "percent_of_the_largest_component": 0.1}}}, "copper_calculated_likewise": {"Hall_coefficient_at_295_K_1e-10_m3_C": {"with_the_phonons'_scattering": {"r²SCAN": -0.399, "PBEsol": -0.389, "RPBE": -0.477}, "equal_mean_free_paths": {"r²SCAN": -0.357, "PBEsol": -0.358, "LAK": -0.35, "HSE06": -0.375}, "equal_relaxation_times": {"r²SCAN": -0.452, "PBEsol": -0.453, "LAK": -0.444, "HSE06": -0.472}}, "transverse_magnetoresistance_at_100_T_nm_percent": {"r²SCAN": 0.027, "PBEsol": 0.027, "LAK": 0.027, "HSE06": 0.028}}, "structure_in_r²SCAN": {"conventional_cell": {"lengths_A": [7.5507, 6.5417, 6.2648], "angles_deg": [90.0, 90.0, 90.0]}, "primitive_vectors_A": [[7.5507, 0.0, 0.0], [0.0, 6.5417, 0.0], [0.0, 0.0, 6.2648]], "fractional_sites": [["Cu", 0.0, 0.1665, 0.9999], ["Cu", 0.5, 0.8335, 0.4999], ["Cu", 0.2514, 0.3316, 0.4991], ["Cu", 0.2486, 0.6684, 0.9991], ["Cu", 0.7514, 0.6684, 0.9991], ["Cu", 0.7486, 0.3316, 0.4991], ["Sb", 0.0, 0.8332, 0.5025], ["Sb", 0.5, 0.1668, 0.0025], ["S", 0.0, 0.1806, 0.6356], ["S", 0.5, 0.8194, 0.1356], ["S", 0.0, 0.8326, 0.1139], ["S", 0.5, 0.1674, 0.6139], ["S", 0.2385, 0.343, 0.1353], ["S", 0.2615, 0.657, 0.6353], ["S", 0.7385, 0.657, 0.6353], ["S", 0.7615, 0.343, 0.1353]]}, "notes_on_the_results": {"doubts": ["In r²SCAN, PBEsol and LAK its Fermi surface is small, so a slight shift of its bands or slight doping could change these values greatly.", "It has a gap, or nearly one, in HSE06 and r²SCAN with spin–orbit coupling, so it may be no metal. A hybrid's coarse mesh can open a false gap."]}, "run_times": ["r²SCAN relaxation of the crystal, with a search for lower electronic states, in our DFT code (16 atoms): 340 s on 32 vCPUs (Intel Xeon).", "r²SCAN Fermi sheets at 0 K, with their orbits in a magnetic field, in our DFT code, 2 runs (16 atoms): 64 to 104 s each on 16 vCPUs (AMD EPYC, Intel Xeon).", "r²SCAN Fermi sheets at 295 K, with their orbits in a magnetic field, in our DFT code (16 atoms): 76 s on 16 vCPUs (AMD EPYC).", "PBEsol Fermi sheets at 295 K, with their orbits in a magnetic field, in our DFT code (16 atoms): 114 s on 16 vCPUs (Intel Xeon).", "PBEsol Fermi sheets at 0 K, with their orbits in a magnetic field, in our DFT code (16 atoms): 93 s on 16 vCPUs (Intel Xeon).", "LAK Fermi sheets at 295 K, with their orbits in a magnetic field, in our DFT code (16 atoms): 201 s on 16 vCPUs (Intel Xeon).", "LAK Fermi sheets at 0 K, with their orbits in a magnetic field, in our DFT code (16 atoms): 50 s on 16 vCPUs (AMD EPYC).", "HSE06 Fermi sheets at 295 K, with their orbits in a magnetic field, in our DFT code (16 atoms): 329 s on 16 vCPUs (Intel Xeon).", "HSE06 Fermi sheets at 0 K, with their orbits in a magnetic field, in our DFT code (16 atoms): 197 s on 16 vCPUs (AMD EPYC).", "r²SCAN with spin–orbit coupling Fermi sheets at 295 K, with their orbits in a magnetic field, in our DFT code (16 atoms): 230 s on 16 vCPUs (AMD EPYC).", "r²SCAN with spin–orbit coupling Fermi sheets at 0 K, with their orbits in a magnetic field, in our DFT code (16 atoms): 124 s on 16 vCPUs (AMD EPYC).", "r²SCAN Fermi sheets at 295 K, for the sum over their triangles, in our DFT code (16 atoms): 120 s on 16 vCPUs (AMD EPYC).", "PBEsol Fermi sheets at 295 K, for the sum over their triangles, in our DFT code (16 atoms): 150 s on 16 vCPUs (AMD EPYC).", "LAK Fermi sheets at 295 K, for the sum over their triangles, in our DFT code (16 atoms): 347 s on 16 vCPUs (Intel Xeon).", "r²SCAN Fermi sheets at 0 K, for the sum over their triangles, in our DFT code (16 atoms): 69 s on 16 vCPUs (AMD EPYC)."]}